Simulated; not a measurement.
{"formula": "Sb8Se3S9", "space_group": "P-1", "property": "pair of antisites", "of": {"defect": "S and Se on each other's sites", "charge": 0}, "method": {"name": "r²SCAN+rVV10 supercell, relaxed in a fixed cell", "program": "dft", "known_error": "It wasn't checked against measurement; in seven tests a larger cell changed it by up to 0.34 eV, and may change it by more where the two atoms aren't neighbours or leave their sites."}, "notes": ["Two nearby atoms of unlike elements, from among S and Se, were exchanged in a supercell of 80 atoms that repeats every 12.2 Å, and all atoms were relaxed in the fixed cell.", "Only the neutral defect was calculated, though in a crystal with a gap a charged one may cost less.", "An element's sites are numbered in the order in which the structure lists them.", "The values leave out spin–orbit coupling.", "The remaining notes are on the crystal's structure and ground state.", "The gap in r²SCAN+rVV10 is typically 20 to 30% too narrow, by our tests."], "structure": {"cell": {"a": 7.746, "b": 11.295, "c": 12.222, "alpha": 90.31, "beta": 108.35, "gamma": 90}, "sites": [["Sb", "2i", 0.0511, 0.4671, 0.3536], ["Sb", "2i", 0.113, 0.3342, 0.9701], ["Sb", "2i", 0.1396, 0.8228, 0.5312], ["Sb", "2i", 0.2049, 0.96, 0.1508], ["Sb", "2i", 0.3083, 0.0334, 0.8532], ["Sb", "2i", 0.3606, 0.168, 0.473], ["Sb", "2i", 0.3928, 0.6721, 0.0293], ["Sb", "2i", 0.4448, 0.5336, 0.6462], ["Se", "2i", 0.0186, 0.1958, 0.7832], ["Se", "2i", 0.0961, 0.8691, 0.944], ["Se", "2i", 0.2711, 0.3048, 0.2863], ["S", "2i", 0.0633, 0.0613, 0.3783], ["S", "2i", 0.1461, 0.3757, 0.5458], ["S", "2i", 0.187, 0.5591, 0.1204], ["S", "2i", 0.2284, 0.6893, 0.7044], ["S", "2i", 0.3143, 0.4431, 0.8739], ["S", "2i", 0.3492, 0.6203, 0.4515], ["S", "2i", 0.3983, 0.1231, 0.0468], ["S", "2i", 0.4345, 0.9414, 0.6212], ["S", "2i", 0.4776, 0.8063, 0.2051]], "relaxed_in": "r²SCAN+rVV10", "starting_structure": "an ordered model of a disordered alloy, made by putting other elements into a structure from the Materials Project or the Crystallography Open Database and relaxing it with the learned potential PET-OMat"}, "values": {"energy_to_exchange_two_nearby_atoms_eV": -0.04}, "ground_state": {"method": "r²SCAN+rVV10", "program": "dft", "energy_above_hull_meV_per_atom": 4, "magnetic_order": "none"}, "notes_on_the_results": {"notes": ["The cheapest pair is S8–Se2 (5.46 Å), whose exchange takes −0.04 eV. Since that is below zero, the crystal is lower with some atoms exchanged than in this order.", "The mean distance to the atoms that were nearest to each site goes from 2.56 to 2.69 Å with Se on S8's site (2 Sb) and from 2.60 to 2.47 Å with S on Se2's site (1 Sb).", "The crystal's gap in r²SCAN+rVV10 is 1.31 eV, and the swap leaves no level deep in it, and no free electrons or holes.", "A learned potential (PET-OMat) gave DFT its first guesses, and found no other low minimum by pushing the atoms around this pair, leaving aside any in which it goes back. Also relaxed: S8–Se2 (5.45 Å), at the same energy; S8–Se2 (5.81 Å), at the same energy; S4–Se2 (3.95 Å), at the same energy; S5–Se2 (5.65 Å), 0.01 eV higher; S9–Se2 (3.67 Å), 0.02 eV higher; S5–Se2 (5.25 Å), 0.02 eV higher; S1–Se2 (3.82 Å), 0.02 eV higher; S3–Se2 (4.07 Å), 0.02 eV higher; S8–Se3 (3.55 Å), 0.03 eV higher; S4–Se3 (3.84 Å), 0.04 eV higher; S4–Se3 (3.91 Å), 0.04 eV higher; S9–Se3 (6.04 Å), 0.04 eV higher; and 33 more. The relaxation kept any symmetry that the pair has, which may be all that stops its atoms from going back."]}, "run_times": {"this_property": ["The learned potential PET-OMat, relaxations of a supercell with an antisite pair (80 atoms, 46 defect positions): 73 s on 16 vCPUs (Intel Xeon).", "r²SCAN+rVV10 relaxation in a fixed cell, 46 runs (80 atoms, 8 k-points): from 71 s (4 steps) to 2.3 min (5 steps) on 16 vCPUs (AMD EPYC), summing to 68 min.", "r²SCAN+rVV10 single point, 138 runs: from 24 s (40 atoms, 16 k-points) to 2.8 min (80 atoms, 8 k-points, spin-polarised) on 16 vCPUs (AMD EPYC), summing to 3.5 h.", "Together these used 75 vCPU-hours.", "Its runs, timed or not, include those on the perfect crystal."]}}